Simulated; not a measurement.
{"formula": "Ca2P2S6", "space_group": "P2_1/c", "property": "point defect", "of": {"defect": "S vacancy", "site": ["S", "4e", 0.2748, 0.6933, 0.9531]}, "method": {"name": "DD-RSH-CAM supercell at one k-point, with the atoms held where r²SCAN left them after a search in PBEsol, and corrected for its size", "program": "VASP 6.6.1, with our DFT code for the band gap and the permittivities, and pydefect 0.10.1 for the correction", "known_error": "Seven anion vacancies' levels were 0.2 eV from measured ones on average."}, "notes": ["Charges from +2 to −2 were calculated, in a supercell of 60 atoms whose images lie 9.8 Å apart. There, at one mean-value k-point, away from Γ, VASP relaxed twelve defect structures with PBEsol, and then, with r²SCAN, the best at each charge that the defect held. A relaxation stops, often at its first step in the second functional, once it is predicted to gain under 4 meV more in the first or 8 meV in the second, and that gain is counted. One that runs out of steps may have up to 50 meV left. The size correction (after Kumagai and Oba) uses a static permittivity of 8.8 to 11.6 by axis. Of three sites it is on the one that is lowest at a charge of 0, by 0.04 and 0.10 eV in PBEsol. Its other charges were started only there, and on another site its levels may differ.", "Only the nearest neighbours are listed, so longer bonds may be left out.", "The remaining notes are on the crystal's structure and ground state.", "The gap in r²SCAN is typically 20 to 30% too narrow, by our tests."], "caution": "Some of these results are doubtful; see the notes after them.", "structure": {"cell": {"a": 6.575, "b": 7.316, "c": 11.135, "beta": 124.07}, "sites": [["Ca", "4e", 0.2134, 0.1193, 0.2525], ["P", "4e", 0.1351, 0.6087, 0.0659], ["S", "4e", 0.0797, 0.1937, 0.9324], ["S", "4e", 0.2748, 0.6933, 0.9531], ["S", "4e", 0.3832, 0.0067, 0.7592]], "relaxed_in": "r²SCAN", "starting_structure": "a calculated one from the Materials Project"}, "values": {"host_band_gap_eV": 4.93, "stable_charges": null, "transition_levels": [{"charges": "+2/+1", "above_valence_band_eV": 0.82, "below_conduction_band_eV": 4.11}, {"charges": "+1/0", "above_valence_band_eV": 1.16, "below_conduction_band_eV": 3.76}, {"charges": "0/-2", "above_valence_band_eV": null, "below_conduction_band_eV": null}]}, "ground_state": {"method": "r²SCAN", "program": "our DFT code", "energy_above_hull_meV_per_atom": 0, "magnetic_order": "none"}, "notes_on_the_results": {"notes": ["VASP then ran DD-RSH-CAM on five of the defect's structures and on the perfect cell, with the atoms held. Those are the states that were stable in r²SCAN or might become so, and the hybrid hasn't tested any other charge. The valence-band top is the perfect cell's highest level, moved by r²SCAN's step from its k-point to the true top, and the gap of 4.9 eV is DD-RSH-CAM's by our DFT code. DD-RSH-CAM's share of exact exchange falls from 100% at short range to 20% at long range, which is the inverse of the crystal's electronic permittivity, and is half way between at 0.4 Å.", "The study in r²SCAN has these doubts. At a charge of −2, but for the move of the conduction-band bottom to HSE06's, electrons are bound hardly more deeply than in the perfect crystal, if at all, and may lie on the host. So that charge isn't counted. A separate search, for the crystal's doping limits, found this defect lower, with a formation energy at the valence-band top of −0.77 eV at a charge of +2 and 15.45 eV at −4, though perhaps on another site. So a stable charge or a level may be missing or wrong here. Whether a charge more negative than 0 is stable isn't known, since that turns on an energy that this method can't give. The hybrid ran only on its structures, so a level beside a charge of −2 isn't settled here either.", "As the Fermi level rises through the gap, the defect's charge seems to go from +2 to +1, then 0, then −2. (+2/+1) lies 0.82 eV above the valence-band top and 4.11 eV below the conduction-band bottom. (+1/0) lies 1.16 eV above the valence-band top and 3.76 eV below the conduction-band bottom. (0/−2) isn't settled, and came out 3.84 eV above the valence-band top and 1.09 eV below the conduction-band bottom. It takes more than one electron at once (negative U), and there the charge −1 lies 0.63 eV higher.", "Counting from the valence-band top, the study from r²SCAN's energies, in HSE06's gap of 4.2 eV, has (+2/+1) at 0.49 eV; (+1/0) at 0.84 eV; (0/−2) at 3.35 eV. That puts (+2/+1) 3.74 eV, (+1/0) 3.39 eV and (0/−2) 0.88 eV below HSE06's conduction-band bottom. Not all of that study's levels are settled.", "At a charge of 0, its nearest P (at first 2.02 Å away) moves about 0.3 Å inwards. At a charge of +1, with one unpaired electron and 80% of the atoms' spin on one P and two S, its nearest P (at first 2.02 Å away) moves by under 0.05 Å on average. At a charge of −2, one S atom nearby moves 1.2 Å, to lie between two empty sites, and then has 1 P at 2.21 Å. At a charge of +2, its nearest P (at first 2.02 Å away) moves about 0.45 Å outwards."]}, "run_times": {"this_property": ["Our DFT code, r²SCAN DFPT permittivity and Born charges with their ground state (20 atoms, 24 k-points, further k-points of its own for the field's response): 18 s on 16 vCPUs (AMD EPYC).", "Our DFT code, RPA@r²SCAN dielectric matrix at one q-point with its ground state (20 atoms, 2 k-points, 1,851 empty bands, 150 eV screening cutoff): 75 s on 16 vCPUs (AMD EPYC).", "Our DFT code, DD-RSH-CAM single point (20 atoms, 12 k-points): 67 s on 16 vCPUs (AMD EPYC).", "Our DFT code, DD-RSH-CAM's screened stand-in single point with band energies (20 atoms, 12 k-points, bands at 3 k-points): 1.8 min on 16 vCPUs (AMD EPYC).", "Our DFT code, r²SCAN single point (20 atoms, 24 k-points): 10 s on 4 vCPUs (AMD EPYC).", "Our DFT code, HSE06 single point with band energies (20 atoms, 12 k-points, bands at 3 k-points): 85 s on 16 vCPUs (AMD EPYC).", "Our DFT code, r²SCAN single point with band energies (20 atoms, 54 k-points, bands at 4 k-points): 8 s on 16 vCPUs (AMD EPYC).", "Our DFT code, r²SCAN DFPT Γ-point phonons, permittivity and Born charges with their ground state (20 atoms, 24 k-points, further k-points of its own for the field's response): 45 s on 16 vCPUs (AMD EPYC).", "pydefect, finite-size charge corrections, 16 runs: 2 to 4 s each on 4 vCPUs, summing to 35 s.", "Its runs, timed or not, include those on the perfect crystal, and the semilocal search for the defect's structures."]}}